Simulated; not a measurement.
{"formula": "AgCu2GeSe4", "space_group": "I-42m", "property": "plasma frequency and Fermi velocity", "method": {"name": "r²SCAN", "program": "The DFT code and BoltzTraP2 26.3.1", "known_error": "In our tests on 28 metals, its plasma frequencies missed the measured ones by 13% in the median and were mostly too high, most of all in the magnets Fe and FeSn, at 1.7 and 2.6 times the measured."}, "notes": ["BoltzTraP2 interpolated the bands from 114 irreducible k-points. The sums over the Fermi surface are at 300 K, without spin–orbit coupling. The plasma frequency is Drude's, unscreened. All electrons are taken to have one mean free path λ, which isn't calculated. Correlations that make electrons heavier are left out."], "values": {"plasma_frequency_eV": 2.54, "rms_fermi_velocity_1e5_m_per_s": 2.75, "resistivity_times_mean_free_path_1e-16_ohm_m2": 23.5, "lowest_plasma_frequency_eV": 2.45, "highest_plasma_frequency_eV": 2.58, "resistivity_times_mean_free_path_along_best_axis_1e-16_ohm_m2": 22.7, "resistivity_times_mean_free_path_along_worst_axis_1e-16_ohm_m2": 25.2}, "structure": {"cell": {"a": 5.759, "c": 10.844}, "sites": [["Ag", "2a", 0, 0, 0], ["Cu", "4d", 0, 0.5, 0.25], ["Ge", "2b", 0, 0, 0.5], ["Se", "8i", 0.2343, 0.2343, 0.366]], "relaxed_in": "r²SCAN", "starting_structure": "a calculated one from the Alexandria database"}, "ground_state": {"method": "r²SCAN", "program": "dft", "energy_above_hull_meV_per_atom": 9, "magnetic_order": "none"}, "notes_on_the_results": {"notes": ["The plasma frequency is 2.58 eV in the ab plane and 2.45 along c, with a root mean square of 2.54. On their own k-mesh, these sums have 0.73 states per eV and atom at the Fermi level.", "The resistivity times λ is 22.7 × 10⁻¹⁶ Ω m² in the ab plane and 25.2 along c, with a harmonic mean of 23.5."]}, "run_times": {"this_property": ["r²SCAN single point with band energies, 2 runs (8 atoms, 245 k-points): 19 s (bands at 50 k-points) and 26 s (bands at 114 k-points) on 4 vCPUs (AMD EPYC).", "r²SCAN single point with band energies (8 atoms, 245 k-points, bands at 320 k-points): 24 s on 16 vCPUs (AMD EPYC).", "BoltzTraP2, band interpolation and Boltzmann transport, 2 runs (8 atoms, 4 bands): 3 s (50 irreducible k-points) and 3 s (114 irreducible k-points) on 4 vCPUs (AMD EPYC).", "Together these used 9.8 vCPU-minutes."]}}